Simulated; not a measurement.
{"step": "AlH* → Al* + H*", "face": "IrAl(110)", "about": "Part of a network of reactions for the thermal atomic layer deposition of IrAl on itself. The slab was cut from the crystal at rev-vdW-DF2's lattice (a = 3.006 Å), and is 6.5 Å thick, with its lowest 50% of atoms held and Al and Ir outermost. In rev-vdW-DF2 it had the lowest surface energy, by only 1 to 3%, of 8 endings of 5 low-index faces that aren't polar, each in its smallest cell, at chemical potentials midway between those of the film's equilibria with its two neighbouring solids. In rev-vdW-DF2's tests of this slab with Cl, CO and an adatom, a finer k-mesh than the energies' moved an energy of adsorption by up to 0.04 eV (2.2%), a wider cell (where the site was the same) by 0.02 eV (1.0%), and more held layers by 0.08 eV (4.1%), where the percentages are of those energies' mean size.", "method": "Plane-wave PAW DFT in our DFT code. rev-vdW-DF2 made the structures and vibrations, from starts that learned potentials proposed, and r²SCAN+rVV10, optB88-vdW and RPBE are single points on those structures. optB88-vdW is close kin to rev-vdW-DF2, so their agreement shows little, and RPBE has no dispersion, so it binds large fragments too weakly. A star marks what is adsorbed. Each fragment is alone in its cell on a clean face, where a film that grows is crowded and rough. Energies are electronic, with no zero-point energy unless they say so. The slab is Al32Ir32, with its lowest 32 atoms held, in a cell of 1.02 nm² by 22.5 Å, with a dipole correction. Its k-mesh is 2×2 shifted for structures and 3×3 for energies, which are extrapolated from a Gaussian smearing of 0.2 eV. Each energy had a search for lower electronic states. rev-vdW-DF2's also tested for a magnet, and the other methods have spin only where it found one. Wavenumbers are with the slab held still, so by the reduced mass the stretch of a bond to one of its atoms is too low, by up to about half where that atom is much the lighter. Reactants and products are each at their lowest found, and apart, from runs that aren't among those timed here. Atoms count as bonded within 1.22 times the sum of their covalent radii plus 0.1 Å, and hollows of different stacking aren't told apart.", "search": "The learned potential PET-MAD began 18 scans and 40 guesses with the bonds half made, and refined the lowest, which it also tried at 24 other places. Another learned potential climbed from 32 copies of the lowest tops. DFT tried 1 of the lowest paths, and a lower one may exist. Moves between sites and conformers are taken to be faster than the step. One calculator jumped between all these structures, which is the likely cause of any warning on its trajectory's energy.", "known_errors": ["Against 15 barriers of small molecules on Ru, Rh, Ir and NiAl, derived from measurements (three are those of functionals that match molecular beams, one of them RPBE), the mean absolute error was 0.41 eV (46% of the mean size) in rev-vdW-DF2, 0.50 (55%) in r²SCAN+rVV10, 0.35 (39%) in optB88-vdW and 0.16 (18%) in RPBE. On average rev-vdW-DF2 put the 7 from the gas 0.56 eV (77%) too low, the 5 splittings on the surface 0.29 eV (31%) too low and the 3 recombinations 0.28 eV (22%) too high. In rev-vdW-DF2, 29 differences between them of over 0.2 eV (0.87 on average) were 58% off, and 86% had the right sign. So rev-vdW-DF2 missed our pass mark (0.2 eV and 25%, with differences under 50% off and 85% right in sign). RPBE met it. Trends between faces are barely tested. No measured case had a halogen, a precursor or a large ligand, or was on Mo or a silicide.", "In all 26 whole reactions that were checked against tabulated enthalpies (of metal halides, carbonyls and RuO₄), all four methods put the way from the gaseous precursor to the film too far uphill, by a mean 1.6 to 1.9 eV a molecule (47% to 57% of the mean size). Their spread doesn't show this error, and how it's shared among the steps is unknown.", "A random 162 steps were searched again on PET-MAD alone, about three times as hard and from another seed. In rev-vdW-DF2 its top was over 0.1 eV lower (about 14% of a typical barrier) in 24, and that much higher in 11. Only 10 of the lower ones were converged saddles that lead to the products, and those were at most 0.5 eV lower.", "As a test of the program alone, VASP made r²SCAN+rVV10 single points on the same structures for 1099 steps of smaller fragments without spin. Its barriers differed from our DFT code's by a mean 0.004 eV (0.6% of their mean size), and by at most 0.03."], "outcome": "On the lowest proposed path DFT couldn't converge this step's saddle, so the barrier is only an estimate, which may be too high or too low. The top is no stationary point: DFT relaxed it with its reacting coordinates held where PET-MAD's path was highest, and with springs on any other bond within the adsorbate that was about to part. ", "reaction_energy_eV": {"rev-vdW-DF2": -0.11, "r²SCAN+rVV10": -0.11, "optB88-vdW": -0.04, "RPBE": 0.02, "range": "0.13 eV, of values near zero (0.07 eV without RPBE)", "signs": "too near zero to tell"}, "in_rev-vdW-DF2": {"apart": {"AlH*": "Al to 2 Al and 2 Ir", "Al*": "Al to 2 Al and 2 Ir", "H*": "H to 1 Ir"}, "at_the_top": {"bonds_to_the_slab_Å": {"Al1–Ir(s)": [2.4, 2.45], "Al1–Al(s)": [2.89, 2.9], "H2–Ir(s)": [1.68]}, "bader_charge_e": 0.96, "bader_charges_e": {"Al1": 1.14, "H2": -0.18}, "work_function_eV": {"clean": 5.22, "with_it": 4.74}, "d_band_centre_of_the_bonded_atoms_when_clean_eV": -1.69, "largest_move_of_a_slab_atom_Å": 0.18, "wavenumbers_cm-1": "445i 134 229 290 332 1705", "structure_Å": "Al1 0.00 0.00 1.75; H2 1.23 2.45 1.12; Al(s) -1.79 1.33 -0.11; Al(s) 1.83 -1.23 -0.11; Ir(s) 0.95 1.32 -0.08; Ir(s) -0.85 -1.19 -0.16"}}, "run_times": ["a search for a fragment's poses with the learned potential PET-MAD (66 atoms): 151 s on 16 vCPUs (Intel Xeon).", "a search for a step's saddles with the learned potential PET-MAD (66 atoms): 534 s on 16 vCPUs (AMD EPYC).", "rev-vdW-DF2 search for a saddle and its ends in our DFT code, with the learned potential PET-MAD choosing the steps (66 atoms): 569 s on 16 vCPUs (AMD EPYC).", "rev-vdW-DF2 relaxation of a slab in our DFT code (64 atoms): 18 s on 16 vCPUs (AMD EPYC).", "rev-vdW-DF2 single point on a slab in our DFT code, with a search for lower electronic states, 3 runs (64 to 66 atoms): 18 to 419 s each on 16 vCPUs (AMD EPYC, Intel Xeon).", "r²SCAN+rVV10 single point on a slab in our DFT code, with a search for lower electronic states, 2 runs (64 to 66 atoms): 67 to 220 s each on 16 vCPUs (AMD EPYC, Intel Xeon).", "optB88-vdW single point on a slab in our DFT code, with a search for lower electronic states, 2 runs (64 to 66 atoms): 24 to 46 s each on 16 vCPUs (AMD EPYC, Intel Xeon).", "RPBE single point on a slab in our DFT code, with a search for lower electronic states, 2 runs (64 to 66 atoms): 18 to 22 s each on 16 vCPUs (AMD EPYC).", "searches for saddles and their ends with a learned potential, and not DFT (66 atoms): 4 s on one shared H100.", "rev-vdW-DF2 force constants of an adsorbate by finite differences in our DFT code (66 atoms): 98 s on 16 vCPUs (AMD EPYC)."]}